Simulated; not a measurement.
{"formula": "SnS", "space_group": "Pnma", "property": "Mössbauer parameters", "of": {"nucleus": "119Sn"}, "method": {"name": "r²SCAN+rVV10", "program": "dft", "known_error": "In our tests its isomer shifts missed 27 measured ones by 0.12 mm/s on average, and its splittings were typically a quarter off, and too large for tin(II)."}, "notes": ["The parameters are for atoms at rest. The splitting has the sign of eQVzz, for the excited nucleus's tabulated quadrupole moment Q of −132 mb (Stone, IAEA, INDC(NDS)-0833, 2021).", "The isomer shift is against CaSnO₃ or SnO₂, from the density at the nucleus by a straight line that is fitted to measured shifts. How well it ranks similar crystals hasn't been tested.", "Spin–orbit coupling is left out, which can move the gradients at and beside Sn. In our tests it moved some heavy elements' by next to nothing, and Bi's in Bi₂Se₃ by over half."], "caution": "The crystal's structure or ground state is in some doubt; see the notes after the results.", "values": {"sites": {"Sn": {"isomer_shift_mm_per_s": 3.29, "quadrupole_splitting_mm_per_s": 1.11, "Vzz_1e21_V_per_m2": -13.1, "asymmetry": 0.36, "Vzz_axis": "at 47° to its shortest bond (to S)"}}}, "structure": {"cell": {"a": 11.177, "b": 3.956, "c": 4.444}, "sites": [["Sn", "4c", 0.1186, 0.25, 0.1289], ["S", "4c", 0.3501, 0.25, 0.0154]], "relaxed_in": "r²SCAN+rVV10", "starting_structure": "a measured one from the Crystallography Open Database"}, "measured": ["The measured isomer shift of its Sn atoms is 3.3 mm/s, against BaSnO₃, at 80 K, by Mössbauer spectroscopy (Adouby, thesis, 1998).", "The measured quadrupole splitting of its Sn atoms is 0.91 mm/s, at 80 K, by Mössbauer spectroscopy (Adouby, thesis, 1998)."], "ground_state": {"method": "r²SCAN+rVV10", "program": "dft", "energy_above_hull_meV_per_atom": 0, "magnetic_order": "none"}, "notes_on_the_results": {"notes": ["By Löwdin's projections, Sn's valence shell holds 1.76 s and 1.79 p electrons, of which the p orbital along the axis of Vzz holds 0.71 electrons, and the two across it 0.54 each on average. These counts move charge from anions to cations, so they compare only between sites with like neighbours, and to about 0.03 electron. So small an imbalance says little about the gradient. In a few test crystals an s electron was worth about +3.6 mm/s of shift, and a p electron −0.4.", "The remaining notes are on the crystal's structure and ground state.", "At its size, the gap in r²SCAN+rVV10 is typically 20 to 40% too narrow, by our tests, and can be under half the real one."]}, "run_times": {"this_property": ["r²SCAN+rVV10 single point with electric field gradients (8 atoms, 210 k-points): 10 s on 4 vCPUs (AMD EPYC).", "r²SCAN+rVV10 single point (8 atoms, 210 k-points): 27 s on 4 vCPUs (Intel Xeon).", "Together these used 2.5 vCPU-minutes."]}}